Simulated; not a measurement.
{"material": "amorphous Ti₀.₉Zr₀.₁O₂ on Si", "family": "amorphous insulators on silicon, germanium and other cubic channels", "design": {"channel": "Si", "host": "Ti", "guest": "Zr", "share": 0.1, "nitrogen": 0}, "what": "one periodic stack of amorphous Ti₀.₉Zr₀.₁O₂ and Si(001), with two interfaces", "formula": "Ti35Zr4O94Si88", "method": "A stack is periodic, with two abrupt interfaces on Si(001), and has no native oxide, interlayer, hydrogen or fixed charge. The insulator has just enough extra anions to take the electrons of the faces' cut bonds. The insulator was melted and quenched between the faces by the learned potential PET-MAD, with every mass set to 25 u, under restraints that keep the channel whole, its back bonds free of anions, the anions apart and the film unpolarised. Then r²SCAN relaxed it for up to about eight steps at one k-point, with the channel's inner planes held, and lined up the two sides by the potentials at their atoms. The insulator's edges are medians over 6 cells of the glass alone, which PET-MAD quenched and r²SCAN relaxed. They are from PBE0 with 1/ε∞ of exact exchange, in one snapshot of PET-MAD's zero-point and 300 K vibrations. The channel's edges are HSE06's at r²SCAN's lattice, with the valence edge raised as spin–orbit coupling raises r²SCAN's. The code is our DFT code, but for the channel's lattice and spin–orbit shift and the glass's ε∞, which are VASP's.", "check_against_measurements": {"summary": "This method failed its check, against internal photoemission from one group on 12 channels and photoemission from seven groups on silicon. Between channels, a change in the insulator's conduction edge over the channel's valence edge was 0.68 eV off (root mean square), where 0.5 was allowed and predicting no change gives 0.70. A change of insulator was 0.69 eV off for electrons, against 0.64, and 0.87 for holes, against 0.92. Without silica, both were about twice as far off as predicting no change. Against internal photoemission, the conduction edges of insulators other than silica lay 0.5 eV too low on silicon, on average, and 0.5 eV too high on germanium. Barriers for holes were 0.7 eV too high on average, and Al₂O₃'s and HfO₂'s on silicon 0.9 to 2.3 eV too high. Nine of the alloy channels weren't compared, SiGe among them. The channel's gap, which the barrier for electrons subtracts, is unchecked, as are the density, the permittivity and the bonds.", "properties": {}}, "caveats": ["The potential feels no long-range field, and it sets where the ions near the interface end up, and so the interface's dipole. Melting eight pairs again in r²SCAN moved their mean barriers by up to 0.7 eV, and the standard errors leave that out.", "A stack has a gap if r²SCAN gives it over 0.3 eV at its one k-point. The others are averaged in, and the mean is unsound if they are the majority.", "By our own rule, a cell is partly crystallised if its cations' strongest Bragg peak is over half a perfect crystal's. Glassy ones have 0.15 to 0.4 of it, and some lie between.", "The hybrid's gaps of these glasses can miss those of real films by about 2 eV either way. Silica's is 9.9 eV against a measured 8.9 (Afanas'ev and Stesmans, 2000)."], "against_photoemission": "This very pair wasn't compared. In the check's TiO₂ on Si, the barrier for holes is 1.13 eV above one group's measured value. This design may miss by another amount.", "this_stack": {"electron_barrier_ev": null, "hole_barrier_ev": null, "r2scan_gap_at_one_k_point_ev": 0.27}, "mean_of_all_stacks": {"electron_barrier_ev": null, "hole_barrier_ev": null, "percent_with_a_gap": 40.0}, "partly_crystallised": false, "strongest_bragg_peak_of_the_cations": 0.251, "mean_atom_of_the_channel_faces": {"bonds_to_insulator_anions": 2.0, "bonds_to_insulator_cations": 0.0, "bonds_along_the_face": 0.0, "share_with_under_four_bonds": 0.0}, "largest_force_left_ev_angstrom": 0.09, "quench_ps": 14.4, "structure_from_learned_potential": {"lattice_angstrom": [[10.88, 0.0, 0.0], [0.0, 10.88, 0.0], [0.0, 0.0, 30.716]], "sites_fractional": [["Si", 0.001, 0.0223, 0.4384], ["Si", 0.2216, 0.2139, 0.4456], ["Si", 0.0311, 0.5137, 0.4425], ["Si", 0.2135, 0.7431, 0.4449], ["Si", 0.5134, 0.0129, 0.443], ["Si", 0.7114, 0.2299, 0.445], ["Si", 0.5151, 0.5235, 0.445], ["Si", 0.7366, 0.7217, 0.4525], ["Si", 0.1336, 0.3702, 0.3994], ["Si", 0.3703, 0.1189, 0.3994], ["Si", 0.1119, 0.8762, 0.3969], ["Si", 0.3704, 0.6351, 0.403], ["Si", 0.6147, 0.3766, 0.3998], ["Si", 0.8636, 0.1371, 0.398], ["Si", 0.6328, 0.87, 0.4036], ["Si", 0.8742, 0.6183, 0.403], ["Si", 0.9994, 0.2538, 0.3547], ["Si", 0.2467, 0.9962, 0.3542], ["Si", 0.9919, 0.745, 0.3548], ["Si", 0.2554, 0.5021, 0.3559], ["Si", 0.4939, 0.2489, 0.3551], ["Si", 0.7491, 0.998, 0.3556], ["Si", 0.5014, 0.7518, 0.3569], ["Si", 0.7486, 0.497, 0.3562], ["Si", 0.125, 0.125, 0.3099], ["Si", 0.375, 0.375, 0.3099], ["Si", 0.125, 0.625, 0.3099], ["Si", 0.375, 0.875, 0.3099], ["Si", 0.625, 0.125, 0.3099], ["Si", 0.875, 0.375, 0.3099], ["Si", 0.625, 0.625, 0.3099], ["Si", 0.875, 0.875, 0.3099], ["Si", 0.0, 0.0, 0.2657], ["Si", 0.25, 0.25, 0.2657], ["Si", 0.0, 0.5, 0.2657], ["Si", 0.25, 0.75, 0.2657], ["Si", 0.5, 0.0, 0.2657], ["Si", 0.75, 0.25, 0.2657], ["Si", 0.5, 0.5, 0.2657], ["Si", 0.75, 0.75, 0.2657], ["Si", 0.125, 0.375, 0.2214], ["Si", 0.375, 0.125, 0.2214], ["Si", 0.125, 0.875, 0.2214], ["Si", 0.375, 0.625, 0.2214], ["Si", 0.625, 0.375, 0.2214], ["Si", 0.875, 0.125, 0.2214], ["Si", 0.625, 0.875, 0.2214], ["Si", 0.875, 0.625, 0.2214], ["Si", 0.0, 0.25, 0.1771], ["Si", 0.25, 0.0, 0.1771], ["Si", 0.0, 0.75, 0.1771], ["Si", 0.25, 0.5, 0.1771], ["Si", 0.5, 0.25, 0.1771], ["Si", 0.75, 0.0, 0.1771], ["Si", 0.5, 0.75, 0.1771], ["Si", 0.75, 0.5, 0.1771], ["Si", 0.125, 0.125, 0.1328], ["Si", 0.375, 0.375, 0.1328], ["Si", 0.125, 0.625, 0.1328], ["Si", 0.375, 0.875, 0.1328], ["Si", 0.625, 0.125, 0.1328], ["Si", 0.875, 0.375, 0.1328], ["Si", 0.625, 0.625, 0.1328], ["Si", 0.875, 0.875, 0.1328], ["Si", 0.9903, 0.0088, 0.0866], ["Si", 0.2549, 0.246, 0.0895], ["Si", 0.9986, 0.4948, 0.0891], ["Si", 0.2482, 0.7544, 0.0901], ["Si", 0.5025, 0.9959, 0.0897], ["Si", 0.7478, 0.257, 0.085], ["Si", 0.4969, 0.5016, 0.0869], ["Si", 0.7548, 0.7475, 0.0887], ["Si", 0.1334, 0.3762, 0.0473], ["Si", 0.3722, 0.1111, 0.0458], ["Si", 0.112, 0.869, 0.0475], ["Si", 0.3792, 0.6418, 0.045], ["Si", 0.6084, 0.3708, 0.0388], ["Si", 0.8808, 0.1461, 0.0371], ["Si", 0.6378, 0.8829, 0.0461], ["Si", 0.867, 0.6097, 0.0442], ["Si", 0.0599, 0.2376, 0.9933], ["Si", 0.2286, 0.9969, 0.0039], ["Si", 0.0116, 0.7197, 0.0047], ["Si", 0.231, 0.5314, 0.007], ["Si", 0.4933, 0.219, 0.9958], ["Si", 0.7243, 0.037, 0.0002], ["Si", 0.5329, 0.7448, 0.002], ["Si", 0.7176, 0.5162, 0.9959], ["O", 0.274, 0.9271, 0.9596], ["O", 0.6573, 0.9855, 0.8753], ["O", 0.9686, 0.8024, 0.5546], ["O", 0.7551, 0.6199, 0.7499], ["O", 0.0721, 0.6315, 0.641], ["O", 0.1884, 0.0147, 0.5547], ["O", 0.0784, 0.6169, 0.8174], ["Ti", 0.8021, 0.6383, 0.5574], ["Ti", 0.948, 0.7499, 0.9018], ["O", 0.0278, 0.8806, 0.6392], ["Ti", 0.3709, 0.8399, 0.9206], ["O", 0.5009, 0.5467, 0.8049], ["Ti", 0.1361, 0.5776, 0.698], ["O", 0.583, 0.98, 0.7117], ["O", 0.4432, 0.5457, 0.7219], ["O", 0.9477, 0.1918, 0.7426], ["Ti", 0.9684, 0.3117, 0.701], ["O", 0.0023, 0.4431, 0.4881], ["O", 0.7832, 0.9812, 0.9562], ["Zr", 0.4809, 0.5914, 0.8682], ["Ti", 0.7526, 0.51, 0.8884], ["Ti", 0.2332, 0.6233, 0.604], ["Ti", 0.0425, 0.4343, 0.5454], ["Ti", 0.8599, 0.923, 0.5315], ["O", 0.7096, 0.5114, 0.537], ["O", 0.6643, 0.9055, 0.6312], ["O", 0.9273, 0.792, 0.7926], ["O", 0.3207, 0.2316, 0.5868], ["O", 0.2337, 0.8188, 0.4892], ["O", 0.6303, 0.5629, 0.6662], ["O", 0.441, 0.7833, 0.7638], ["O", 0.6198, 0.3871, 0.7544], ["O", 0.6794, 0.8209, 0.7996], ["O", 0.4708, 0.4725, 0.4919], ["Ti", 0.7799, 0.2368, 0.8433], ["Zr", 0.5216, 0.5641, 0.5472], ["Ti", 0.0191, 0.4741, 0.8412], ["Zr", 0.2743, 0.3427, 0.9205], ["Ti", 0.3659, 0.8608, 0.5261], ["O", 0.8572, 0.3971, 0.8466], ["O", 0.451, 0.3694, 0.6549], ["O", 0.2199, 0.7808, 0.5841], ["O", 0.6276, 0.2312, 0.8213], ["O", 0.3721, 0.0103, 0.7925], ["O", 0.922, 0.9724, 0.4796], ["Ti", 0.7915, 0.7855, 0.7585], ["Ti", 0.6635, 0.8318, 0.8582], ["O", 0.7838, 0.7991, 0.6902], ["Ti", 0.7322, 0.9736, 0.6852], ["O", 0.7114, 0.9663, 0.5475], ["O", 0.2161, 0.6436, 0.7473], ["O", 0.095, 0.3006, 0.9476], ["O", 0.6172, 0.4376, 0.8633], ["Ti", 0.367, 0.8682, 0.8193], ["O", 0.3219, 0.6639, 0.8292], ["Ti", 0.2087, 0.1816, 0.5482], ["O", 0.5839, 0.1794, 0.5589], ["O", 0.0995, 0.3577, 0.8089], ["O", 0.8326, 0.8465, 0.8782], ["O", 0.304, 0.9396, 0.708], ["O", 0.2279, 0.2077, 0.8698], ["O", 0.8607, 0.1007, 0.8226], ["O", 0.83, 0.6918, 0.6201], ["O", 0.3039, 0.9359, 0.8738], ["Ti", 0.8159, 0.0244, 0.9007], ["O", 0.5272, 0.1181, 0.6333], ["Ti", 0.2238, 0.0078, 0.7553], ["O", 0.7889, 0.7467, 0.5032], ["O", 0.2644, 0.2429, 0.4953], ["O", 0.1226, 0.6261, 0.9905], ["Ti", 0.5373, 0.3654, 0.8057], ["O", 0.4467, 0.9558, 0.4852], ["Ti", 0.9519, 0.746, 0.6578], ["O", 0.6218, 0.6304, 0.9881], ["Zr", 0.146, 0.041, 0.8724], ["Ti", 0.6597, 0.7336, 0.6396], ["Ti", 0.2234, 0.2462, 0.8047], ["O", 0.4054, 0.5851, 0.601], ["O", 0.5018, 0.8167, 0.9566], ["O", 0.1794, 0.517, 0.5633], ["O", 0.9468, 0.0283, 0.5738], ["O", 0.8176, 0.9688, 0.7418], ["O", 0.9905, 0.0232, 0.902], ["Ti", 0.4563, 0.873, 0.7098], ["Ti", 0.4741, 0.2568, 0.608], ["O", 0.6238, 0.6237, 0.4582], ["O", 0.6378, 0.6898, 0.5823], ["O", 0.105, 0.7799, 0.8839], ["O", 0.9086, 0.5966, 0.8827], ["O", 0.6088, 0.1255, 0.9855], ["O", 0.1078, 0.0766, 0.8112], ["Ti", 0.5828, 0.015, 0.5874], ["O", 0.4078, 0.2474, 0.9537], ["O", 0.7827, 0.1911, 0.8988], ["O", 0.1222, 0.6272, 0.4556], ["O", 0.6138, 0.1193, 0.4554], ["O", 0.5527, 0.3942, 0.5782], ["O", 0.8082, 0.0943, 0.6537], ["O", 0.0637, 0.9375, 0.7446], ["O", 0.4477, 0.9393, 0.5735], ["O", 0.808, 0.2741, 0.5843], ["Ti", 0.1961, 0.6439, 0.8685], ["O", 0.2757, 0.5713, 0.6638], ["O", 0.1336, 0.1062, 0.9903], ["O", 0.5001, 0.7598, 0.6697], ["O", 0.8313, 0.4053, 0.6995], ["O", 0.4874, 0.8015, 0.8633], ["O", 0.2941, 0.4694, 0.966], ["O", 0.2212, 0.1734, 0.7499], ["Ti", 0.9428, 0.0519, 0.7717], ["O", 0.9257, 0.5289, 0.5683], ["Ti", 0.6855, 0.3137, 0.5476], ["Ti", 0.9047, 0.1611, 0.6107], ["Ti", 0.4515, 0.5289, 0.661], ["O", 0.7581, 0.4738, 0.9468], ["O", 0.3747, 0.3186, 0.8004], ["O", 0.323, 0.6836, 0.9118], ["Ti", 0.6983, 0.4927, 0.7183], ["O", 0.1087, 0.1164, 0.455], ["O", 0.207, 0.8501, 0.7972], ["O", 0.0662, 0.2686, 0.5602], ["O", 0.4402, 0.7197, 0.524], ["O", 0.7463, 0.2859, 0.4922], ["O", 0.3788, 0.4497, 0.883], ["O", 0.0041, 0.2422, 0.6491], ["O", 0.0085, 0.6989, 0.716], ["Ti", 0.3845, 0.6239, 0.7674], ["Ti", 0.0861, 0.8946, 0.5818], ["O", 0.1356, 0.4899, 0.8847], ["Ti", 0.0796, 0.7631, 0.7699], ["O", 0.6629, 0.6572, 0.8851], ["O", 0.9455, 0.765, 0.9602], ["O", 0.0871, 0.4269, 0.7116]]}, "structure_after_r2scan": {"lattice_angstrom": [[10.88, 0.0, 0.0], [0.0, 10.88, 0.0], [0.0, 0.0, 30.716]], "sites_fractional": [["Si", 0.0055, 0.0232, 0.4353], ["Si", 0.2238, 0.2137, 0.4428], ["Si", 0.0343, 0.5139, 0.4409], ["Si", 0.216, 0.7419, 0.4431], ["Si", 0.516, 0.0138, 0.4415], ["Si", 0.7133, 0.2297, 0.4415], ["Si", 0.5158, 0.5236, 0.4428], ["Si", 0.7372, 0.7195, 0.4501], ["Si", 0.1354, 0.3707, 0.3983], ["Si", 0.3719, 0.1177, 0.3984], ["Si", 0.1145, 0.8748, 0.3959], ["Si", 0.3715, 0.6353, 0.402], ["Si", 0.6154, 0.3771, 0.3984], ["Si", 0.866, 0.1372, 0.3966], ["Si", 0.6343, 0.8698, 0.4034], ["Si", 0.8751, 0.6164, 0.4025], ["Si", 0.0008, 0.2545, 0.3538], ["Si", 0.2473, 0.9962, 0.3534], ["Si", 0.9923, 0.7446, 0.3542], ["Si", 0.2563, 0.5028, 0.355], ["Si", 0.4941, 0.2485, 0.3542], ["Si", 0.7496, 0.9978, 0.355], ["Si", 0.5026, 0.7524, 0.3562], ["Si", 0.7491, 0.4972, 0.3552], ["Si", 0.125, 0.125, 0.3099], ["Si", 0.375, 0.375, 0.3099], ["Si", 0.125, 0.625, 0.3099], ["Si", 0.375, 0.875, 0.3099], ["Si", 0.625, 0.125, 0.3099], ["Si", 0.875, 0.375, 0.3099], ["Si", 0.625, 0.625, 0.3099], ["Si", 0.875, 0.875, 0.3099], ["Si", 0.0, 0.0, 0.2657], ["Si", 0.25, 0.25, 0.2657], ["Si", 0.0, 0.5, 0.2657], ["Si", 0.25, 0.75, 0.2657], ["Si", 0.5, 0.0, 0.2657], ["Si", 0.75, 0.25, 0.2657], ["Si", 0.5, 0.5, 0.2657], ["Si", 0.75, 0.75, 0.2657], ["Si", 0.125, 0.375, 0.2214], ["Si", 0.375, 0.125, 0.2214], ["Si", 0.125, 0.875, 0.2214], ["Si", 0.375, 0.625, 0.2214], ["Si", 0.625, 0.375, 0.2214], ["Si", 0.875, 0.125, 0.2214], ["Si", 0.625, 0.875, 0.2214], ["Si", 0.875, 0.625, 0.2214], ["Si", 0.0, 0.25, 0.1771], ["Si", 0.25, 0.0, 0.1771], ["Si", 0.0, 0.75, 0.1771], ["Si", 0.25, 0.5, 0.1771], ["Si", 0.5, 0.25, 0.1771], ["Si", 0.75, 0.0, 0.1771], ["Si", 0.5, 0.75, 0.1771], ["Si", 0.75, 0.5, 0.1771], ["Si", 0.125, 0.125, 0.1328], ["Si", 0.375, 0.375, 0.1328], ["Si", 0.125, 0.625, 0.1328], ["Si", 0.375, 0.875, 0.1328], ["Si", 0.625, 0.125, 0.1328], ["Si", 0.875, 0.375, 0.1328], ["Si", 0.625, 0.625, 0.1328], ["Si", 0.875, 0.875, 0.1328], ["Si", 0.9915, 0.0077, 0.0866], ["Si", 0.2565, 0.2447, 0.089], ["Si", 0.9989, 0.4944, 0.0887], ["Si", 0.2496, 0.7528, 0.0901], ["Si", 0.5031, 0.9959, 0.0893], ["Si", 0.7484, 0.2566, 0.0848], ["Si", 0.4987, 0.5012, 0.0867], ["Si", 0.7556, 0.7474, 0.0886], ["Si", 0.1365, 0.3768, 0.0469], ["Si", 0.3752, 0.1114, 0.0441], ["Si", 0.1125, 0.8665, 0.0477], ["Si", 0.3827, 0.6428, 0.0447], ["Si", 0.6105, 0.3714, 0.0378], ["Si", 0.8828, 0.1465, 0.0369], ["Si", 0.6413, 0.8844, 0.0458], ["Si", 0.8677, 0.6106, 0.0432], ["Si", 0.0639, 0.2362, 0.9945], ["Si", 0.228, 0.9949, 0.0048], ["Si", 0.0157, 0.717, 0.0043], ["Si", 0.2364, 0.5312, 0.0072], ["Si", 0.4995, 0.2185, 0.9946], ["Si", 0.7288, 0.0373, 0.9996], ["Si", 0.5366, 0.7471, 0.0022], ["Si", 0.7176, 0.5191, 0.9954], ["O", 0.2665, 0.927, 0.9583], ["O", 0.6855, 0.9777, 0.8697], ["O", 0.9786, 0.7975, 0.5506], ["O", 0.7827, 0.6162, 0.7432], ["O", 0.0839, 0.6289, 0.6365], ["O", 0.2052, 0.0077, 0.5495], ["O", 0.106, 0.5979, 0.8199], ["Ti", 0.8128, 0.6343, 0.5537], ["Ti", 0.9711, 0.7355, 0.9006], ["O", 0.0409, 0.879, 0.6336], ["Ti", 0.3733, 0.8432, 0.9233], ["O", 0.5169, 0.5484, 0.802], ["Ti", 0.1482, 0.5832, 0.694], ["O", 0.6105, 0.9813, 0.7087], ["O", 0.4497, 0.5441, 0.7186], ["O", 0.9786, 0.1911, 0.734], ["Ti", 0.9845, 0.3151, 0.6937], ["O", 0.0099, 0.44, 0.4868], ["O", 0.7927, 0.9776, 0.956], ["Zr", 0.4959, 0.5974, 0.8657], ["Ti", 0.7606, 0.503, 0.8876], ["Ti", 0.2452, 0.6195, 0.5999], ["Ti", 0.0508, 0.4279, 0.5434], ["Ti", 0.8675, 0.9193, 0.5276], ["O", 0.7196, 0.5093, 0.5332], ["O", 0.6819, 0.9059, 0.6269], ["O", 0.9593, 0.7885, 0.7885], ["O", 0.3306, 0.2255, 0.5832], ["O", 0.2403, 0.8173, 0.4876], ["O", 0.6405, 0.5622, 0.6634], ["O", 0.4615, 0.7803, 0.7607], ["O", 0.6357, 0.3917, 0.7518], ["O", 0.7137, 0.8173, 0.7926], ["O", 0.472, 0.4711, 0.49], ["Ti", 0.7986, 0.2268, 0.84], ["Zr", 0.5302, 0.5666, 0.5425], ["Ti", 0.028, 0.4665, 0.8418], ["Zr", 0.2761, 0.3441, 0.9209], ["Ti", 0.3695, 0.864, 0.5247], ["O", 0.8591, 0.3898, 0.8449], ["O", 0.4603, 0.3683, 0.6512], ["O", 0.2309, 0.7769, 0.5801], ["O", 0.6447, 0.2321, 0.8196], ["O", 0.4046, 0.0056, 0.7898], ["O", 0.9265, 0.9688, 0.4763], ["Ti", 0.8248, 0.7808, 0.752], ["Ti", 0.693, 0.8247, 0.8519], ["O", 0.7994, 0.7977, 0.6848], ["Ti", 0.7562, 0.9742, 0.68], ["O", 0.7208, 0.9696, 0.5433], ["O", 0.2295, 0.6535, 0.743], ["O", 0.1083, 0.2919, 0.9477], ["O", 0.6133, 0.4369, 0.8641], ["Ti", 0.3908, 0.8639, 0.8181], ["O", 0.3386, 0.6687, 0.826], ["Ti", 0.2182, 0.1766, 0.5444], ["O", 0.5895, 0.1802, 0.5543], ["O", 0.1093, 0.3485, 0.8073], ["O", 0.8578, 0.8366, 0.8754], ["O", 0.334, 0.9465, 0.7052], ["O", 0.2449, 0.205, 0.8682], ["O", 0.884, 0.1046, 0.8125], ["O", 0.8413, 0.688, 0.6158], ["O", 0.3275, 0.9337, 0.8724], ["Ti", 0.836, 0.01, 0.9011], ["O", 0.5465, 0.1229, 0.63], ["Ti", 0.2597, 0.0134, 0.7537], ["O", 0.7952, 0.7444, 0.5006], ["O", 0.2692, 0.2442, 0.4928], ["O", 0.1268, 0.6236, 0.99], ["Ti", 0.5548, 0.3673, 0.8042], ["O", 0.4496, 0.9611, 0.4849], ["Ti", 0.9653, 0.7444, 0.6523], ["O", 0.622, 0.6329, 0.9845], ["Zr", 0.1673, 0.0374, 0.8693], ["Ti", 0.6738, 0.7351, 0.6357], ["Ti", 0.2391, 0.2484, 0.8047], ["O", 0.4172, 0.5835, 0.5977], ["O", 0.5058, 0.8295, 0.958], ["O", 0.1901, 0.5088, 0.5608], ["O", 0.9618, 0.025, 0.5681], ["O", 0.8532, 0.9638, 0.7343], ["O", 0.0114, 0.0106, 0.8972], ["Ti", 0.4826, 0.8747, 0.7082], ["Ti", 0.4842, 0.2566, 0.6037], ["O", 0.623, 0.6238, 0.4591], ["O", 0.6498, 0.6889, 0.5787], ["O", 0.132, 0.7482, 0.8876], ["O", 0.9173, 0.5855, 0.8805], ["O", 0.6145, 0.1248, 0.9824], ["O", 0.1323, 0.0771, 0.8076], ["Ti", 0.5942, 0.017, 0.5838], ["O", 0.4164, 0.2519, 0.9517], ["O", 0.809, 0.1765, 0.8951], ["O", 0.1237, 0.6276, 0.4553], ["O", 0.6156, 0.121, 0.454], ["O", 0.5616, 0.3949, 0.5745], ["O", 0.8313, 0.0927, 0.6472], ["O", 0.0974, 0.9402, 0.7385], ["O", 0.4589, 0.9394, 0.5726], ["O", 0.8189, 0.2715, 0.5792], ["Ti", 0.2254, 0.6109, 0.8684], ["O", 0.2877, 0.5751, 0.66], ["O", 0.1305, 0.1016, 0.9917], ["O", 0.5179, 0.7636, 0.6667], ["O", 0.8412, 0.3978, 0.6928], ["O", 0.5176, 0.7964, 0.8547], ["O", 0.2981, 0.4725, 0.9646], ["O", 0.2527, 0.1767, 0.7493], ["Ti", 0.9718, 0.0552, 0.7649], ["O", 0.9357, 0.5231, 0.5664], ["Ti", 0.6929, 0.3142, 0.5435], ["Ti", 0.9239, 0.1637, 0.6032], ["Ti", 0.4629, 0.527, 0.6576], ["O", 0.7614, 0.4742, 0.946], ["O", 0.3931, 0.3226, 0.8015], ["O", 0.3541, 0.6848, 0.9097], ["Ti", 0.7145, 0.4905, 0.7139], ["O", 0.1118, 0.1161, 0.4541], ["O", 0.2291, 0.8569, 0.796], ["O", 0.0728, 0.2588, 0.5575], ["O", 0.4466, 0.7225, 0.5225], ["O", 0.7522, 0.2865, 0.4888], ["O", 0.3557, 0.4752, 0.8777], ["O", 0.0209, 0.2492, 0.6421], ["O", 0.0223, 0.7072, 0.7105], ["Ti", 0.3998, 0.6237, 0.7651], ["Ti", 0.0969, 0.8904, 0.5761], ["O", 0.1318, 0.4683, 0.8871], ["Ti", 0.1078, 0.7802, 0.7627], ["O", 0.6815, 0.6539, 0.8811], ["O", 0.9528, 0.7584, 0.9581], ["O", 0.0995, 0.4323, 0.7071]]}, "definitions": "The barrier for holes is the channel's valence edge less the insulator's, and that for electrons is the insulator's conduction edge less the channel's. By our own rule, the glass's valence edge passes over one filled level for every 20 anions, which in oxides usually puts it 0.2 to 0.7 eV under the highest, and with nitrogen can put it further. Its conduction edge passes over up to as many empty levels that are spread over fewer than ten atoms.", "notes_on_the_results": {"why_null": "Most of this design's stacks have no gap, so charge can cross their interfaces and pin the line-up. The mean barriers are left null, as are those of each stack with no gap."}, "run_times": ["r²SCAN and HSE06 on the channel's crystal in our DFT code (8 atoms): 26 s on 16 vCPUs (Intel Xeon).", "melt, quench and vibrations of the glass with PET-MAD, 6 runs (102 atoms): 1,871 to 3,181 s each on 4 vCPUs (AMD EPYC).", "r²SCAN relaxation of the glass in our DFT code, 6 runs (102 atoms): 281 to 571 s each on 16 vCPUs (AMD EPYC, Intel Xeon).", "levels of the glass in our DFT code, once with HSE06 and twice with dielectric-dependent PBE0, 6 runs (102 atoms): 290 to 470 s each on 16 vCPUs (AMD EPYC, Intel Xeon).", "melt and quench of the insulator on the channel with PET-MAD, 10 runs (221 atoms): 672 to 1,486 s each on 16 vCPUs (AMD EPYC, Intel Xeon).", "r²SCAN relaxation of the stack in our DFT code, 10 runs (221 atoms): 139 to 474 s each on 16 vCPUs (AMD EPYC, Intel Xeon)."]}